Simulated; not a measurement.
{"formula": "RbPSe6", "space_group": "Pca2_1", "property": "band gap", "method": {"name": "HSE06, without phonons or spin–orbit coupling, but for the values that name the coupling", "program": "dft", "known_error": "In our tests on 150 semiconductors to which it gave 1 to 4 eV, HSE06 missed the measured gap by 0.3 eV on average, and was up to about 1 eV too narrow in ionic ones."}, "notes": ["HSE06's band edges were sought on its k-mesh, at points where the ground state's bands lie at or near their edges, and where its own levels pointed to a narrower gap. So a place that symmetry doesn't fix is usually taken from those bands, and is only rough.", "In our tests on 16 gaps under 4 eV, HSE06 with the coupling was 0.2 eV narrower than measured on average, and it can be 1 eV narrower in an ionic crystal.", "Coordinates of k are in the reciprocal axes of the conventional cell."], "values": {"band_gap_eV": 2.68, "gap_type": "indirect, but nearly direct", "valence_top_at": "Γ", "conduction_bottom_at": "near k = (0.35, 0.13, 0.04)", "least_direct_gap_eV": 2.71, "least_direct_gap_at": "zone-boundary point k = (0.5, 0, 0)", "band_gap_with_spin_orbit_eV": 2.63}, "structure": {"cell": {"a": 11.792, "b": 6.852, "c": 11.414}, "sites": [["Rb", "4a", 0.1317, 0.185, 0], ["P", "4a", 0.1659, 0.7714, 0.3091], ["Se", "4a", 0.0833, 0.6735, 0.1348], ["Se", "4a", 0.1051, 0.2559, 0.6889], ["Se", "4a", 0.1246, 0.0749, 0.3384], ["Se", "4a", 0.1297, 0.9327, 0.6098], ["Se", "4a", 0.1354, 0.5629, 0.4477], ["Se", "4a", 0.1456, 0.7352, 0.7798]], "relaxed_in": "r²SCAN+rVV10", "starting_structure": "a measured one from the Crystallography Open Database"}, "ground_state": {"method": "r²SCAN+rVV10", "program": "dft", "energy_above_hull_meV_per_atom": 0, "band_gap_eV": 2.11, "magnetic_order": "none"}, "notes_on_the_results": {"notes": ["At their nearest, the two edges' k-points lie 0.22 Å⁻¹ apart.", "The gap with spin–orbit coupling is HSE06's, less the 0.05 eV that the coupling takes from the gap in r²SCAN on this structure."]}, "run_times": {"this_property": ["HSE06 single point with band energies (32 atoms, 8 k-points, bands at 7 k-points): 70 s on 32 vCPUs (AMD EPYC).", "r²SCAN single point (32 atoms, 12 k-points): 24 s on 4 vCPUs (AMD EPYC).", "r²SCAN single point (32 atoms, 54 k-points): 36 s on 16 vCPUs (Intel Xeon).", "r²SCAN single point with band energies, 6 runs (32 atoms, 12 k-points): from 19 s (bands at 13 k-points) to 1.7 min (bands at 46 k-points) on 16 vCPUs, summing to 4.0 min.", "r²SCAN+SOC single point with band energies (32 atoms, 12 k-points, with a search for the band edges over many further k-points): 8.0 min on 16 vCPUs (AMD EPYC).", "Together these used 4.0 vCPU-hours.", "Of these, the runs added for a study of the band edges with spin–orbit coupling (methods run: r²SCAN, r²SCAN+SOC) used 3.4 vCPU-hours.", "A calculation may also rest on runs that weren't added for it."]}}